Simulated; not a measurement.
{"material": "amorphous Ho₀.₉Ti₀.₁O₁.₅₅ on Ge", "family": "amorphous insulators on silicon, germanium and other cubic channels", "design": {"channel": "Ge", "host": "Ho", "guest": "Ti", "share": 0.1, "nitrogen": 0}, "what": "one cell of amorphous Ho₀.₉Ti₀.₁O₁.₅₅", "formula": "Ho36Ti4O62", "method": "Quenched from the melt with the learned potential PET-MAD, which also gave the vibrations, and relaxed with its cell in r²SCAN (our DFT code). The gap with vibrations is from one snapshot, so its difference from the gap at rest is noisy. A gap is at Γ. It passes over one filled level for every 20 anions, and up to as many empty ones that are spread over fewer than ten atoms. The optical permittivity is from r²SCAN in VASP.", "check_against_measurements": {"summary": "This method failed its check, against internal photoemission from one group on 12 channels and photoemission from seven groups on silicon. Between channels, a change in the insulator's conduction edge over the channel's valence edge was 0.68 eV off (root mean square), where 0.5 was allowed and predicting no change gives 0.70. A change of insulator was 0.69 eV off for electrons, against 0.64, and 0.87 for holes, against 0.92. Without silica, both were about twice as far off as predicting no change. Against internal photoemission, the conduction edges of insulators other than silica lay 0.5 eV too low on silicon, on average, and 0.5 eV too high on germanium. Barriers for holes were 0.7 eV too high on average, and Al₂O₃'s and HfO₂'s on silicon 0.9 to 2.3 eV too high. Nine of the alloy channels weren't compared, SiGe among them. The channel's gap, which the barrier for electrons subtracts, is unchecked, as are the density, the permittivity and the bonds.", "properties": {}}, "known_limit": "Where our DFT code holds a lanthanide's 4f shell in the core, it uses pslibrary's PAW files with an added f projector. That projector was set by agreement with VASP, so a repeat in VASP isn't wholly independent.", "caveats": ["The learned potential treated Ho as Y. DFT has Ho with its 4f shell in the core, so the edges leave out any 4f levels.", "By our own rule, a cell is partly crystallised if its cations' strongest Bragg peak is over half a perfect crystal's. Glassy ones have 0.15 to 0.4 of it, and some lie between.", "The hybrid's gaps of these glasses can miss those of real films by about 2 eV either way. Silica's is 9.9 eV against a measured 8.9 (Afanas'ev and Stesmans, 2000)."], "quench_ps": 14.1, "partly_crystallised": false, "density_g_cm3": 8.046, "optical_permittivity_zz": 3.884, "gap_ev": {"r2scan": 4.106, "hse06": 5.247, "dielectric_dependent_pbe0": 6.063, "dielectric_dependent_pbe0_with_vibrations": 5.789}, "cations": {"Ho": {"anions_around": 6.139, "median_bond_angstrom": 2.269}, "Ti": {"anions_around": 5.0, "median_bond_angstrom": 1.86}}, "largest_force_left_ev_angstrom": 0.024, "structure_from_learned_potential": {"lattice_angstrom": [[11.473, 0.0, 0.0], [0.0, 11.473, 0.0], [0.0, 0.0, 11.473]], "sites_fractional": [["Ti", 0.1484, 0.2286, 0.9832], ["O", 0.9986, 0.0859, 0.9113], ["Ho", 0.1444, 0.0722, 0.3878], ["O", 0.462, 0.8404, 0.3163], ["Ho", 0.6164, 0.0586, 0.9523], ["O", 0.5326, 0.4091, 0.5224], ["O", 0.4522, 0.5991, 0.1976], ["O", 0.8755, 0.4237, 0.1808], ["O", 0.8319, 0.0606, 0.6474], ["Ho", 0.2981, 0.762, 0.3942], ["Ho", 0.4496, 0.539, 0.6533], ["Ho", 0.7847, 0.7814, 0.0409], ["O", 0.6096, 0.8806, 0.0224], ["O", 0.9063, 0.6494, 0.7065], ["Ho", 0.9919, 0.6576, 0.5319], ["O", 0.0928, 0.8738, 0.0221], ["O", 0.6124, 0.466, 0.7426], ["Ho", 0.5085, 0.5023, 0.3586], ["Ho", 0.6598, 0.3109, 0.6258], ["O", 0.8399, 0.3417, 0.7184], ["O", 0.9484, 0.7118, 0.3185], ["O", 0.2492, 0.3078, 0.0759], ["Ho", 0.4592, 0.0225, 0.3835], ["Ti", 0.0952, 0.9614, 0.8862], ["Ho", 0.4215, 0.2345, 0.1554], ["O", 0.112, 0.4394, 0.2294], ["Ho", 0.5017, 0.7798, 0.1434], ["Ho", 0.0114, 0.4764, 0.0581], ["O", 0.7718, 0.1631, 0.0004], ["O", 0.7029, 0.7013, 0.3884], ["O", 0.748, 0.7073, 0.8654], ["O", 0.6447, 0.4599, 0.2313], ["O", 0.844, 0.9124, 0.1672], ["O", 0.1895, 0.66, 0.7862], ["Ho", 0.5683, 0.7878, 0.4846], ["Ho", 0.808, 0.5687, 0.2902], ["O", 0.2214, 0.0812, 0.9762], ["Ho", 0.7239, 0.1416, 0.3759], ["Ho", 0.9231, 0.0703, 0.1015], ["Ho", 0.3952, 0.2708, 0.5349], ["Ho", 0.7288, 0.308, 0.1325], ["O", 0.2159, 0.621, 0.3015], ["Ho", 0.1869, 0.4544, 0.4206], ["O", 0.4201, 0.7188, 0.7511], ["O", 0.3931, 0.8926, 0.5308], ["Ho", 0.0867, 0.7281, 0.1895], ["Ho", 0.5697, 0.7981, 0.8418], ["Ho", 0.8234, 0.8251, 0.7254], ["Ho", 0.6215, 0.0285, 0.6645], ["O", 0.3554, 0.3879, 0.3256], ["O", 0.8933, 0.5094, 0.4483], ["O", 0.1719, 0.7343, 0.5349], ["O", 0.4947, 0.9851, 0.8068], ["O", 0.779, 0.2822, 0.4802], ["O", 0.6828, 0.6662, 0.1417], ["O", 0.0912, 0.0229, 0.5642], ["O", 0.0889, 0.1097, 0.2035], ["O", 0.1774, 0.5952, 0.0376], ["O", 0.341, 0.8118, 0.0488], ["O", 0.6807, 0.4441, 0.9828], ["O", 0.0792, 0.2791, 0.4278], ["O", 0.7415, 0.9642, 0.8385], ["Ho", 0.2735, 0.8194, 0.6685], ["Ho", 0.3291, 0.6559, 0.9215], ["O", 0.4438, 0.6394, 0.4831], ["Ho", 0.1815, 0.4538, 0.7472], ["O", 0.8424, 0.1877, 0.2299], ["O", 0.5185, 0.6459, 0.9755], ["Ti", 0.9413, 0.9955, 0.55], ["Ti", 0.5826, 0.5371, 0.0851], ["O", 0.9976, 0.864, 0.8046], ["O", 0.6544, 0.1853, 0.7787], ["O", 0.008, 0.2796, 0.0433], ["O", 0.6413, 0.8316, 0.6582], ["O", 0.9884, 0.4958, 0.8708], ["O", 0.3128, 0.1312, 0.4386], ["O", 0.0781, 0.4857, 0.5867], ["O", 0.1801, 0.882, 0.2887], ["O", 0.4654, 0.4144, 0.0666], ["O", 0.8997, 0.8393, 0.5405], ["Ho", 0.0288, 0.6836, 0.8738], ["Ho", 0.2884, 0.4891, 0.1615], ["O", 0.9099, 0.0334, 0.4015], ["O", 0.179, 0.2773, 0.8369], ["O", 0.5944, 0.2008, 0.2396], ["O", 0.2232, 0.9598, 0.7863], ["Ho", 0.7934, 0.5153, 0.8128], ["O", 0.3837, 0.0589, 0.2087], ["Ho", 0.8205, 0.855, 0.3508], ["Ho", 0.938, 0.3579, 0.546], ["Ho", 0.842, 0.1647, 0.8173], ["Ho", 0.3484, 0.1103, 0.8256], ["O", 0.4238, 0.25, 0.7219], ["O", 0.9451, 0.6657, 0.0601], ["O", 0.4676, 0.1853, 0.9704], ["O", 0.2986, 0.4322, 0.5859], ["Ho", 0.5034, 0.3609, 0.8785], ["O", 0.3618, 0.484, 0.8255], ["O", 0.6575, 0.9589, 0.421], ["Ho", 0.0068, 0.2856, 0.2504], ["Ho", 0.248, 0.9621, 0.1252], ["O", 0.5621, 0.1538, 0.5225]]}, "structure_after_r2scan": {"lattice_angstrom": [[11.422, 0.095, -0.01], [0.095, 11.403, -0.02], [-0.01, -0.02, 11.285]], "sites_fractional": [["Ti", 0.1481, 0.2293, 0.9833], ["O", 0.9963, 0.0864, 0.9113], ["Ho", 0.1457, 0.0762, 0.3911], ["O", 0.4619, 0.8374, 0.3179], ["Ho", 0.6165, 0.0587, 0.9574], ["O", 0.5325, 0.4076, 0.5213], ["O", 0.4488, 0.5991, 0.1947], ["O", 0.8752, 0.4242, 0.1808], ["O", 0.8245, 0.0663, 0.643], ["Ho", 0.2976, 0.7606, 0.3941], ["Ho", 0.4503, 0.5372, 0.6535], ["Ho", 0.7838, 0.7805, 0.0419], ["O", 0.6099, 0.8798, 0.0223], ["O", 0.9066, 0.6494, 0.7066], ["Ho", 0.9917, 0.657, 0.5304], ["O", 0.0901, 0.8764, 0.027], ["O", 0.6145, 0.4659, 0.74], ["Ho", 0.5061, 0.5009, 0.357], ["Ho", 0.664, 0.3108, 0.6229], ["O", 0.8404, 0.3412, 0.7188], ["O", 0.9484, 0.7097, 0.3203], ["O", 0.2497, 0.3093, 0.076], ["Ho", 0.4601, 0.02, 0.3823], ["Ti", 0.0944, 0.9608, 0.8867], ["Ho", 0.4211, 0.234, 0.1568], ["O", 0.1119, 0.4385, 0.2292], ["Ho", 0.5018, 0.7786, 0.1428], ["Ho", 0.0113, 0.4769, 0.0591], ["O", 0.7712, 0.1621, 0.0026], ["O", 0.7055, 0.702, 0.3941], ["O", 0.7461, 0.7101, 0.8639], ["O", 0.6463, 0.4624, 0.2333], ["O", 0.8429, 0.912, 0.1678], ["O", 0.1911, 0.6573, 0.7853], ["Ho", 0.5668, 0.7873, 0.4862], ["Ho", 0.807, 0.5692, 0.2916], ["O", 0.2203, 0.0802, 0.9773], ["Ho", 0.7246, 0.1403, 0.3758], ["Ho", 0.9242, 0.0682, 0.1033], ["Ho", 0.3978, 0.2706, 0.5342], ["Ho", 0.729, 0.3088, 0.1332], ["O", 0.2149, 0.6191, 0.3018], ["Ho", 0.1867, 0.4529, 0.4194], ["O", 0.4196, 0.7171, 0.7506], ["O", 0.3891, 0.8939, 0.5309], ["Ho", 0.0856, 0.7294, 0.1898], ["Ho", 0.5671, 0.7991, 0.8415], ["Ho", 0.8221, 0.8254, 0.7256], ["Ho", 0.6206, 0.0316, 0.6677], ["O", 0.3566, 0.3864, 0.3229], ["O", 0.8932, 0.508, 0.4498], ["O", 0.1703, 0.7358, 0.5343], ["O", 0.4959, 0.9863, 0.8102], ["O", 0.7837, 0.2823, 0.4774], ["O", 0.6824, 0.6682, 0.1435], ["O", 0.0872, 0.0304, 0.567], ["O", 0.089, 0.1103, 0.2049], ["O", 0.1764, 0.5968, 0.0373], ["O", 0.3415, 0.8118, 0.0463], ["O", 0.6856, 0.4446, 0.9806], ["O", 0.0815, 0.2776, 0.4285], ["O", 0.7423, 0.9719, 0.8368], ["Ho", 0.2729, 0.8178, 0.6688], ["Ho", 0.3304, 0.6537, 0.9211], ["O", 0.4442, 0.6394, 0.4825], ["Ho", 0.1842, 0.454, 0.7471], ["O", 0.8429, 0.188, 0.23], ["O", 0.5202, 0.6471, 0.9733], ["Ti", 0.9384, 0.9976, 0.5499], ["Ti", 0.5828, 0.5361, 0.0828], ["O", 0.9964, 0.863, 0.8044], ["O", 0.6496, 0.1926, 0.7829], ["O", 0.0071, 0.2805, 0.0444], ["O", 0.6402, 0.8352, 0.6594], ["O", 0.9916, 0.4952, 0.8688], ["O", 0.3148, 0.1335, 0.4343], ["O", 0.0795, 0.4863, 0.5851], ["O", 0.1801, 0.8816, 0.289], ["O", 0.471, 0.4107, 0.0653], ["O", 0.8998, 0.8401, 0.5416], ["Ho", 0.0292, 0.6819, 0.873], ["Ho", 0.2873, 0.4882, 0.1602], ["O", 0.9064, 0.0312, 0.3986], ["O", 0.1791, 0.2775, 0.8351], ["O", 0.5957, 0.2023, 0.2377], ["O", 0.224, 0.9587, 0.7866], ["Ho", 0.7942, 0.5152, 0.8126], ["O", 0.3888, 0.0552, 0.2047], ["Ho", 0.819, 0.8542, 0.3525], ["Ho", 0.9408, 0.3578, 0.548], ["Ho", 0.8385, 0.1642, 0.819], ["Ho", 0.3472, 0.1092, 0.8273], ["O", 0.4206, 0.2473, 0.7217], ["O", 0.9445, 0.6654, 0.0593], ["O", 0.4653, 0.1839, 0.9708], ["O", 0.3003, 0.4332, 0.5852], ["Ho", 0.5085, 0.3539, 0.8748], ["O", 0.3649, 0.4814, 0.8264], ["O", 0.655, 0.9574, 0.4192], ["Ho", 0.0048, 0.2863, 0.2508], ["Ho", 0.2485, 0.9615, 0.1263], ["O", 0.5655, 0.1558, 0.5215]]}, "run_times": ["r²SCAN and HSE06 on the channel's crystal in our DFT code (8 atoms): 44 s on 16 vCPUs (Intel Xeon).", "melt, quench and vibrations of the glass with PET-MAD, 6 runs (102 atoms): 1,034 to 1,215 s each on 4 vCPUs (Intel Xeon).", "r²SCAN relaxation of the glass in our DFT code, 6 runs (102 atoms): 118 to 416 s each on 16 vCPUs (AMD EPYC, Intel Xeon).", "levels of the glass in our DFT code, once with HSE06 and twice with dielectric-dependent PBE0, 6 runs (102 atoms): 356 to 651 s each on 16 vCPUs (AMD EPYC, Intel Xeon).", "melt and quench of the insulator on the channel with PET-MAD, 10 runs (224 atoms): 437 to 1,447 s each on 16 vCPUs (AMD EPYC, Intel Xeon).", "r²SCAN relaxation of the stack in our DFT code, 10 runs (224 atoms): 408 to 988 s each on 16 vCPUs (AMD EPYC, Intel Xeon)."]}